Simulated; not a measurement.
{"reaction": "[Ti(OH)₄(H₂O)₂] + C₉H₇NO ⇌ [Ti(C₉H₆NO)(OH)₃(H₂O)] + 2 H₂O", "what": "Exchange of hydroxide, oxide or water for C₉H₇NO, to give Ti(IV) with 1 × 8-hydroxyquinolinate, at a net charge of 0", "ligand": {"name": "8-hydroxyquinolinate", "as_a_neutral_molecule": "C₉H₇NO", "SMILES_without_its_movable_protons,_and_with_its_donors_numbered": "[O-:1]c1cccc2ccc[n:2]c12"}, "about": "An equilibrium in water at 25 °C and infinite dilution, of the sort that decides what wet etches, cleans and polishes dissolve and keep in solution. A complex here has one central atom, and is given in its lowest form found, with whatever number of bound waters that has. Ions and ligands are crossed to fill series, so many of these species would really precipitate, polymerise or react further, or form too slowly to be seen, and none of that is considered.", "series": ["Exchange of hydroxide, oxide or water for C₉H₇NO, to give M(IV) with 1 × 8-hydroxyquinolinate, at a net charge of 0", "Exchange of hydroxide, oxide or water for L, with a charge of 0, to give Ti(IV) with 1 × L, at a net charge of 0", "Exchange of hydroxide, oxide or water for C₉H₇NO, to give Ti(IV) with n × 8-hydroxyquinolinate, at a net charge of 0", "Exchange of hydroxide, oxide or water for C₉H₇NO, to give Ti(IV) with 1 × 8-hydroxyquinolinate, at a net charge of q"], "method": {"solvent": "There are two models of the water, both inside a continuum. The fuller one gives each solute 12 explicit outer waters, beyond any that are bound to its centre. The other has no outer waters. The continuum has no hydrogen bonds, and hydrates small or highly charged ions too weakly, so without outer waters a reaction that neutralises charge is often too favourable by many powers of ten.", "structures": "The learned potential OrbMol-v2, with a cheap continuum and corrections from DFT, searched the number of bound waters, the donors, the protons' places, the shape and the conformation. The lowest forms were then relaxed in B3LYP-D4 by PySCF, in C-PCM water with SMD's radii, with def2-SVP on H to F, def2-TZVP on heavier atoms (less the main groups' f functions), and diffuse functions on N, chalcogens and halogens. They were ranked by their free energy in ωB97M-V, the main method, less 8 kJ/mol for each bound water, which is our estimate of its gain from outer waters. The lowest was given outer waters, as were any close second and any likely form with one or two more bound waters, which may last only among outer ones. The lowest of those was then taken, by that method and the potential's vibrations, or by DFT's own where those were in doubt. It's used in every method. The model with no outer waters uses the form from which that cluster was begun, which needn't be its own lowest. Except under its clusters, a species is described below as it is with no outer waters.", "outer_waters": "The learned potential searched about 250 arrangements of the outer waters on that form, and B3LYP-D4 relaxed the whole of the likeliest cluster in which the solute keeps its protons and ligands. Its vibrations are from one-sided differences of DFT's forces, less the potential's estimate of their anharmonic error. A solute X has the chemical potential of X(H₂O)₁₂, less that of (H₂O)₁₂ at a twelfth of the liquid's concentration. One minimum so stands for the liquid's many arrangements. Bound waters may come off as it relaxes, which leaves more than 12 outer ones, and those further ones are subtracted at water's own chemical potential. The solute's conformation isn't searched again among the waters, so it may keep an inner hydrogen bond that they would really open. A free ligand, or an ion with only water's ligands, usually has the mean of two or three independent searches. Any CCSD(T) value with outer waters is ωB97M-V's, plus what CCSD(T) changes in the reaction without them, in which each proton is for this counted as H₃O⁺ less H₂O. There is none if a species has another form among the waters.", "free_energies": "All methods share the terms for nuclear motion: a rigid rotor with B3LYP-D4's unscaled harmonic vibrations, from differences of its forces, with Grimme's free-rotor entropy for modes under about 100 cm⁻¹. Small imaginary wavenumbers, which waters' nearly free turns often give, count as real. The terms include the spin's multiplicity and the symmetry number, which for a complex and its clusters is that of its donors on the nearest ideal polyhedron, halved if it's chiral and its ligand isn't. A linear complex has the whole molecule's, if that is larger. Other forms, conformers and orbital degeneracy aren't counted. Solutes are at 1 mol/L, and water is the pure liquid.", "stand_ins": "So it searched again, with a closed-shell element standing in for the centre, for the outer waters of [Ti(OH)₄(H₂O)₂], and for the outer waters of [Ti(C₉H₆NO)(OH)₃(H₂O)]. DFT relaxed both results with the real element, and the second was taken if it was clearly lower or a new form.", "energies": "Final energies are single points by PySCF, in the def2-TZVPD basis with density fitting, in SMD's continuum of water at 25 °C, with SMD18's radii for Br and I and at least 2 Å for each metal. Elements past Kr have def2's scalar-relativistic core potentials, and there is no other relativity, no spin–orbit coupling and no counterpoise correction. The second continuum is C-PCM, with 1.2 times the van der Waals radii (1.32 Å for H, and at least 2.4 Å for metals) and no surface tensions. The values in a vacuum are on the same structures. There most ions with two or more negative charges don't bind their last electrons, which only the basis holds in.", "water": "With outer waters, a water molecule's chemical potential is the step from (H₂O)₁₂ to (H₂O)₁₃, by the means of about 16 searches of each. Without them, it's that of one molecule in the continuum, at 55.34 mol/L.", "properties": "Charges, spins and Wiberg's bond orders are of ωB97M-V's orbitals in SMD, in intrinsic atomic orbitals that are built on the free atoms' Hartree–Fock orbitals. The frontier levels are that calculation's too, where the lowest empty one is often a diffuse state, and the dipole is about the centre of mass.", "tests": "Of 464 species that were searched again with twice the starts, 13 came out over 14 kJ/mol lower with outer waters, which is 2.5 powers of ten in a constant, and 13 as much higher. The largest fall was 25 kJ/mol. Of 925 searches of outer waters on ions that had several, 1 ended over 25 kJ/mol above their middle one, or the lower of two. Such a stray is left out, but wouldn't be noticed in a complex with a ligand, which nearly always has only one. In 189 reactions with no outer waters, ωB97M-V/def2-QZVPPD was 2.9 kJ/mol from the main method on average (4.2% of their free energies' mean size). In 189 reactions with no outer waters, ωB97M-V by Psi4 was 0.9 kJ/mol from the main method on average (1.3% of their free energies' mean size).", "runs": "The runs below include those on rival forms, whose warnings needn't apply to the forms that are used."}, "results": [{"model": "with 12 outer waters", "equation": "[Ti(OH)₄(H₂O)₂] + C₉H₇NO ⇌ [Ti(C₉H₆NO)(OH)₃(H₂O)] + 2 H₂O", "known_error": "We found too few measured constants of this sort to check it. As a rough guide, this is the check of our binding constants. Against 553 binding constants that were measured, or follow from measured constants, ωB97M-V's values with 12 outer waters were 2.5 powers of ten off on average (50% of their mean size), with a mean error of +1.8.", "scatter": "Independent searches of one solute's outer waters scatter by about 6 kJ/mol, which here is a standard deviation of about 1.4 in the value.", "log₁₀ K of exchange": {"ωB97M-V": 13.0, "PBE0-D3(BJ)": 13.5, "r²SCAN-D4": 12.4}, "agreement": "The 3 methods agree in sign, and span 1.1, or 8% of ωB97M-V's value. They share the structures and the model of the water, whose errors aren't in that spread."}, {"model": "with no outer waters", "equation": "[Ti(OH)₄(H₂O)₂] + C₉H₇NO ⇌ [Ti(C₉H₆NO)(OH)₃(H₂O)] + 2 H₂O", "known_error": "We found too few measured constants of this sort to check it. As a rough guide, this is the check of our binding constants. Against 553 binding constants that were measured, or follow from measured constants, ωB97M-V's values with no outer waters were 9.3 powers of ten off on average (185% of their mean size), with a mean error of +9.3.", "log₁₀ K of exchange": {"ωB97M-V": 9.0, "PBE0-D3(BJ)": 9.9, "r²SCAN-D4": 9.2, "LC-ωPBE-D3(BJ)": 10.3}, "agreement": "The 4 methods agree in sign, and span 1.3, or 14% of ωB97M-V's value. They share the structures and the model of the water, whose errors aren't in that spread.", "in_another_continuum": {"ωB97M-V in C-PCM": 9.3}}], "free_energy's_parts_kJ_per_mol": {"ωB97M-V energy in a vacuum": -49.3, "ωB97M-V SMD solvation": 4.6, "B3LYP-D4 nuclear motion, with spin and symmetry": -6.5, "total with no outer waters": -51.2, "ωB97M-V change to the model with outer waters": -22.8, "total with 12 outer waters": -74.0}, "species": [{"species": "[Ti(OH)₄(H₂O)₂]", "spin": "singlet", "coordination_number": 6, "shape": "distorted octahedral", "opposite_each_other": ["H₂O and OH", "H₂O and OH", "OH and OH"], "bonds_to_the_centre": [{"donor": "OH", "B3LYP-D4_lengths_Å": [1.843, 1.851, 1.873, 1.9], "ωB97M-V_bond_orders": [0.96, 0.92, 0.86, 0.77]}, {"donor": "H₂O", "B3LYP-D4_lengths_Å": [2.32, 2.424], "ωB97M-V_bond_orders": [0.22, 0.17]}], "ωB97M-V_charges_e": {"Ti": 1.49, "OH, on average": -0.43, "H₂O, on average": 0.12}, "most_positive_proton": {"on": "O", "ωB97M-V_charge_e": 0.427, "B3LYP-D4_bond_length_Å": 0.97}, "ωB97M-V_levels_eV": {"highest filled": -10.737, "lowest empty": 0.595}, "ωB97M-V_dipole_D": 10.85, "ωB97M-V_SMD_solvation_energy_kJ_per_mol": -156.3, "B3LYP-D4_zero_point_energy_kJ_per_mol": 260.5, "symmetry_number": 2, "searched": {"relaxations by the learned potential": 264, "constitutions ranked by DFT": 17, "forms that DFT began to relax": 7}, "other_forms": [{"form": "[Ti(OH)₄]", "spin": "singlet", "shape": "tetrahedral", "donors": {"OH": 4}, "free_energy_above_it_with_no_outer_waters_kJ_per_mol": {"ωB97M-V": -23.2, "PBE0-D3(BJ)": -31.7, "r²SCAN-D4": -17.3, "LC-ωPBE-D3(BJ)": -33.4}}, {"form": "[Ti(OH)₄(H₂O)]", "spin": "singlet", "shape": "trigonal bipyramidal", "donors": {"OH": 4, "H₂O": 1}, "free_energy_above_it_with_no_outer_waters_kJ_per_mol": {"ωB97M-V": -15.1, "PBE0-D3(BJ)": -18.9, "r²SCAN-D4": -11.7, "LC-ωPBE-D3(BJ)": -19.8}}], "forms_compared_with_outer_waters": {"about": "Each is from its own search, and as DFT left it. Their free energies are by ωB97M-V and the learned potential's vibrations, and are unsure by about 10 kJ/mol. ", "forms": [{"form": "[Ti(OH)₄(H₂O)₂]", "spin": "singlet", "shape": "octahedral", "donors": {"OH": 4, "H₂O": 2}, "free_energy_kJ_per_mol": 0}, {"form": "[Ti(OH)₄(H₂O)]", "spin": "singlet", "shape": "trigonal bipyramidal", "donors": {"OH": 4, "H₂O": 1}, "free_energy_kJ_per_mol": 0}, {"form": "[Ti(OH)₄]", "spin": "singlet", "shape": "tetrahedral", "donors": {"OH": 4}, "free_energy_kJ_per_mol": 4}]}, "its_clusters_with_outer_waters": [{"hydrogen_bonds_given_to_the_outer_waters": 8, "hydrogen_bonds_taken_from_them": 6, "ωB97M-V_charge_on_them_e": 0.03, "B3LYP-D4_bonds_to_the_centre_Å": {"OH": [1.845, 1.846, 1.859, 1.969], "H₂O": [2.232, 2.536]}, "ωB97M-V_chemical_potential_less_that_with_no_outer_waters_kJ_per_mol": 7.1}, {"hydrogen_bonds_given_to_the_outer_waters": 6, "hydrogen_bonds_taken_from_them": 6, "ωB97M-V_charge_on_them_e": 0.01, "B3LYP-D4_bonds_to_the_centre_Å": {"OH": [1.823, 1.834, 1.872, 1.958], "H₂O": [2.372, 2.415]}, "ωB97M-V_chemical_potential_less_that_with_no_outer_waters_kJ_per_mol": -1.8}]}, {"species": "C₉H₇NO", "spin": "singlet", "the_ligands'_movable_protons_are_on": {"phenolic O": 1}, "most_positive_proton": {"on": "O", "ωB97M-V_charge_e": 0.407, "B3LYP-D4_bond_length_Å": 0.98}, "ωB97M-V_most_negative_donor's_charge_e": -0.56, "ωB97M-V_levels_eV": {"highest filled": -8.234, "lowest empty": 0.318}, "ωB97M-V_dipole_D": 4.21, "ωB97M-V_SMD_solvation_energy_kJ_per_mol": -22.0, "B3LYP-D4_zero_point_energy_kJ_per_mol": 367.7, "symmetry_number": 1, "searched": {"relaxations by the learned potential": 132, "constitutions ranked by DFT": 2, "forms that DFT began to relax": 4}, "its_clusters_with_outer_waters": [{"hydrogen_bonds_given_to_the_outer_waters": 1, "hydrogen_bonds_taken_from_them": 3, "ωB97M-V_charge_on_them_e": -0.1, "ωB97M-V_chemical_potential_less_that_with_no_outer_waters_kJ_per_mol": 27.9}, {"hydrogen_bonds_given_to_the_outer_waters": 1, "hydrogen_bonds_taken_from_them": 4, "ωB97M-V_charge_on_them_e": -0.1, "ωB97M-V_chemical_potential_less_that_with_no_outer_waters_kJ_per_mol": 25.1}, {"hydrogen_bonds_given_to_the_outer_waters": 1, "hydrogen_bonds_taken_from_them": 3, "ωB97M-V_charge_on_them_e": -0.1, "ωB97M-V_chemical_potential_less_that_with_no_outer_waters_kJ_per_mol": 20.0}]}, {"species": "[Ti(C₉H₆NO)(OH)₃(H₂O)]", "spin": "singlet", "coordination_number": 6, "shape": "distorted octahedral", "opposite_each_other": ["H₂O and OH", "OH and phenolic O of C₉H₆NO", "OH and ring N of C₉H₆NO"], "bonds_to_the_centre": [{"donor": "phenolic O of C₉H₆NO", "B3LYP-D4_lengths_Å": [1.97], "ωB97M-V_bond_orders": [0.59]}, {"donor": "ring N of C₉H₆NO", "B3LYP-D4_lengths_Å": [2.266], "ωB97M-V_bond_orders": [0.32]}, {"donor": "OH", "B3LYP-D4_lengths_Å": [1.844, 1.853, 1.862], "ωB97M-V_bond_orders": [0.95, 0.93, 0.89]}, {"donor": "H₂O", "B3LYP-D4_lengths_Å": [2.311], "ωB97M-V_bond_orders": [0.21]}], "ωB97M-V_charges_e": {"Ti": 1.46, "C₉H₆NO": -0.38, "OH, on average": -0.4, "H₂O": 0.13}, "most_positive_proton": {"on": "O", "ωB97M-V_charge_e": 0.429, "B3LYP-D4_bond_length_Å": 0.97}, "ωB97M-V_levels_eV": {"highest filled": -8.073, "lowest empty": -0.061}, "ωB97M-V_dipole_D": 10.0, "ωB97M-V_SMD_solvation_energy_kJ_per_mol": -112.2, "B3LYP-D4_zero_point_energy_kJ_per_mol": 506.6, "symmetry_number": 0.5, "searched": {"relaxations by the learned potential": 176, "constitutions ranked by DFT": 32, "forms that DFT began to relax": 9}, "other_forms": [{"form": "[Ti(C₉H₆NO)(OH)₃]", "spin": "singlet", "shape": "trigonal bipyramidal", "donors": {"phenolic O of C₉H₆NO": 1, "ring N of C₉H₆NO": 1, "OH": 3}, "free_energy_above_it_with_no_outer_waters_kJ_per_mol": {"ωB97M-V": 1.4, "PBE0-D3(BJ)": -3.4, "r²SCAN-D4": 3.3, "LC-ωPBE-D3(BJ)": -3.7}}], "B3LYP-D4_harmonic_wavenumbers_cm⁻¹": "31 53 66 123 138 140 158 164 182 194 212 218 226 242 245 268 293 323 340 394 429 458 483 491 507 529 534 560 572 578 611 614 628 648 661 669 765 776 813 818 867 918 924 985 1013 1029 1058 1079 1120 1142 1180 1245 1259 1304 1366 1411 1443 1448 1503 1541 1579 1630 1639 1662 3184 3194 3198 3204 3206 3220 3754 3790 3806 3816 3832", "B3LYP-D4_atoms_Å": "Ti 0.000 0.000 0.000; O 1.367 -1.116 0.876; C 2.626 -0.715 1.025; C 3.640 -1.456 1.617; C 4.944 -0.909 1.722; C 5.252 0.355 1.250; C 4.237 1.138 0.636; C 4.417 2.444 0.110; C 3.348 3.103 -0.466; C 2.087 2.466 -0.528; N 1.890 1.249 -0.045; C 2.931 0.588 0.530; H 3.426 -2.456 1.999; H 5.724 -1.512 2.194; H 6.261 0.762 1.340; H 5.402 2.915 0.166; H 3.457 4.107 -0.878; H 1.230 2.969 -0.981; O -1.167 -1.445 -0.123; O -0.622 0.864 1.517; O 1.075 -0.829 -1.870; O -0.715 1.180 -1.224; H -0.875 -2.358 0.020; H -0.498 0.448 2.384; H 0.464 -1.014 -2.601; H 1.534 -1.668 -1.703; H -0.312 1.558 -2.019", "its_clusters_with_outer_waters": [{"hydrogen_bonds_given_to_the_outer_waters": 5, "hydrogen_bonds_taken_from_them": 4, "ωB97M-V_charge_on_them_e": 0.05, "B3LYP-D4_bonds_to_the_centre_Å": {"phenolic O of C₉H₆NO": [2.019], "ring N of C₉H₆NO": [2.254], "OH": [1.819, 1.831, 1.912], "H₂O": [2.198]}, "ωB97M-V_chemical_potential_less_that_with_no_outer_waters_kJ_per_mol": -13.9}], "the_first_cluster's_B3LYP-D4_atoms_Å": "Ti 0.000 0.000 0.000; O 1.664 -1.085 0.362; C 2.873 -0.603 0.092; C 4.066 -1.288 0.279; C 5.298 -0.663 -0.042; C 5.359 0.623 -0.547; C 4.156 1.351 -0.754; C 4.080 2.672 -1.269; C 2.847 3.275 -1.429; C 1.675 2.567 -1.078; N 1.716 1.336 -0.594; C 2.921 0.726 -0.429; H 4.047 -2.306 0.671; H 6.223 -1.224 0.116; H 6.315 1.090 -0.792; H 5.000 3.198 -1.535; H 2.759 4.288 -1.824; H 0.688 3.019 -1.199; O -1.096 -1.545 0.260; O -0.090 0.706 1.687; O 0.346 -0.736 -2.041; O -1.130 1.186 -0.790; H -1.248 -1.877 1.174; H 0.350 0.365 2.510; H -0.465 -0.847 -2.592; H 0.882 -1.564 -2.148; H -1.201 1.491 -1.725; O -4.466 0.421 0.697; H -4.138 -0.251 0.053; H -5.252 0.020 1.099; O -3.371 -1.411 -1.078; H -3.820 -2.269 -1.041; H -2.524 -1.526 -0.552; O 1.721 -3.067 -2.240; H 1.670 -3.470 -3.119; H 1.034 -3.534 -1.698; O -1.873 -0.735 4.544; H -2.234 -0.057 3.929; H -1.778 -1.534 3.979; O -0.253 -3.980 -0.616; H -0.580 -3.083 -0.339; H -0.999 -4.387 -1.082; O 1.418 -2.603 2.569; H 2.087 -3.302 2.616; H 1.564 -2.127 1.709; O -2.615 1.166 2.615; H -3.257 0.858 1.931; H -1.720 1.046 2.210; O 0.865 -0.282 4.032; H 1.150 -1.155 3.686; H -0.055 -0.430 4.352; O -2.035 -0.877 -3.397; H -2.211 -1.520 -4.099; H -2.625 -1.120 -2.638; O -1.492 1.825 -3.443; H -1.717 0.880 -3.604; H -0.645 1.961 -3.895; O -1.288 -2.766 2.753; H -1.654 -3.660 2.692; H -0.304 -2.872 2.749; O -2.940 3.876 2.954; H -3.348 3.990 3.825; H -2.837 2.898 2.852"}], "run_times": ["a search by a learned potential (OrbMol-v2, with a cheap continuum), with single points by B3LYP-D4 in C-PCM water in PySCF, 3 runs (3 to 18 atoms): 18 to 167 s each on 8 vCPUs (AMD EPYC).", "relaxation of the likeliest forms by B3LYP-D4 in C-PCM water, in PySCF, 3 runs (15 to 18 atoms): 50 to 184 s each on 8 vCPUs (AMD EPYC, Intel Xeon).", "a search by a learned potential (OrbMol-v2, with a cheap continuum), with single points and forces by B3LYP-D4 in C-PCM water in PySCF, 2 runs (18 to 33 atoms): 146 to 1,879 s each on 8 vCPUs (AMD EPYC, Intel Xeon).", "relaxation of the likeliest forms by B3LYP-D4 in C-PCM water, in PySCF (3 atoms): 17 s on 4 vCPUs (AMD EPYC).", "vibrations by B3LYP-D4 in C-PCM water, in PySCF, 3 runs (3 to 12 atoms): 5 to 366 s each on 4 vCPUs (AMD EPYC).", "def2-TZVPD single points in PySCF, in four functionals in SMD water, and in ωB97M-V also in C-PCM and a vacuum, 8 runs (3 to 18 atoms): 11 to 541 s each on 4 vCPUs (AMD EPYC).", "vibrations by B3LYP-D4 in C-PCM water, in PySCF, 4 runs (15 to 27 atoms): 216 to 1,055 s each on 16 vCPUs (AMD EPYC).", "a search for forms with more bound waters by a learned potential (OrbMol-v2, with a cheap continuum), with single points by B3LYP-D4 in C-PCM water in PySCF, 2 runs (18 to 30 atoms): 66 to 156 s each on 8 vCPUs (AMD EPYC, Intel Xeon).", "a search of outer waters by a learned potential (OrbMol-v2, with a cheap continuum), 12 runs (45 to 63 atoms): 400 to 1,698 s each on 32 vCPUs (AMD EPYC, Intel Xeon).", "relaxation with outer waters by B3LYP-D4 in C-PCM water, in PySCF, 19 runs (45 to 54 atoms): 397 to 1,223 s each on 16 vCPUs (AMD EPYC, Intel Xeon).", "a search of outer waters by a learned potential (OrbMol-v2, with a cheap continuum), with a closed-shell stand-in for the centre, 9 runs (45 to 63 atoms): 612 to 1,769 s each on 32 vCPUs (AMD EPYC, Intel Xeon).", "def2-TZVPD single points in PySCF, in three functionals in SMD water, 8 runs (45 to 51 atoms): 791 to 1,201 s each on 16 vCPUs (AMD EPYC).", "vibrations with outer waters by B3LYP-D4 in C-PCM water, in PySCF, 14 runs (51 to 63 atoms): 1,324 to 3,225 s each on 32 vCPUs (AMD EPYC, Intel Xeon).", "def2-TZVPD single points in PySCF, in three functionals in SMD water, 4 runs (54 to 63 atoms): 693 to 2,248 s each on 32 vCPUs (AMD EPYC).", "relaxation of the likeliest forms by B3LYP-D4 in C-PCM water, in PySCF (30 atoms): 1,082 s on 16 vCPUs (AMD EPYC).", "def2-TZVPD single points in PySCF, in four functionals in SMD water, and in ωB97M-V also in C-PCM and a vacuum, 4 runs (24 to 27 atoms): 836 to 1,277 s each on 8 vCPUs (AMD EPYC).", "relaxation with outer waters by B3LYP-D4 in C-PCM water, in PySCF, 2 runs (63 atoms): 746 to 969 s each on 32 vCPUs (AMD EPYC)."]}